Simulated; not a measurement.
{"formula": "TiPdP", "space_group": "P-62m", "property": "magnetic ordering temperature, exchange couplings and magnons", "method": {"name": "r²SCAN linear response, with a classical Monte Carlo", "program": "The DFT code and UppASD 6.0.2"}, "notes": ["The spins are turned slightly, with all the electrons free to relax, and the energy is mapped on E = −Σ J e·e over pairs of unit vectors, so a positive J favours parallel spins.", "The model leaves out anisotropy, which can hold a collinear order against a small gain.", "The Curie–Weiss temperature is much rougher than an ordering temperature, and can have the wrong sign where couplings compete.", "A coupling's neighbours are the number of such pairs that an atom of its first site has, on average."], "caution": "Some of these results are doubtful; see the notes after them.", "values": {"curie_temperature_K": null, "mean_field_temperature_K": null, "curie_weiss_temperature_K": 159, "model_keeps_the_order": false, "magnon_bandwidth_meV": null, "mean_spins_with_what_they_induce_μB": {"Ti": 0.63}, "chief_couplings": [{"pair": "Ti–Ti", "distance_Å": 3.34, "neighbours": 4, "J_meV": 3.8}, {"pair": "Ti–Ti", "distance_Å": 3.73, "neighbours": 2, "J_meV": -8.7}, {"pair": "Ti–Ti", "distance_Å": 4.42, "neighbours": 2, "J_meV": 3.9}, {"pair": "Ti–Ti", "distance_Å": 5.01, "neighbours": 8, "J_meV": 0.7}, {"pair": "Ti–Ti", "distance_Å": 5.78, "neighbours": 4, "J_meV": 2.7}, {"pair": "Ti–Ti", "distance_Å": 6.33, "neighbours": 2, "J_meV": 1.9}, {"pair": "Ti–Ti", "distance_Å": 6.33, "neighbours": 4, "J_meV": 0.7}, {"pair": "Ti–Ti", "distance_Å": 7.46, "neighbours": 2, "J_meV": 1.9}]}, "structure": {"cell": {"a": 6.334, "c": 3.73}, "sites": [["Ti", "3f", 0.4028, 0, 0], ["Pd", "3g", 0.7357, 0, 0.5], ["P", "1a", 0, 0, 0], ["P", "2d", "1/3", "2/3", 0.5]], "relaxed_in": "r²SCAN", "starting_structure": "a calculated one from the Alexandria database"}, "ground_state": {"method": "r²SCAN", "program": "dft", "energy_above_hull_meV_per_atom": 18, "magnetic_order": "ferromagnetic", "kind_of_order_is_decided_in_this_method": false}, "notes_on_the_results": {"notes": ["In this calculation it is a metal.", "All of one atom's couplings add up to: Ti +41.2 meV. The model fades them out between 12 and 24 Å, and each sum is of the faded ones, though the chief couplings are given whole. Couplings that aren't listed change these sums markedly.", "Cooled in UppASD, the model ends in a spiral or canted state, 0.04 meV per spin below this order. That gain is 0.2% of the cooled state's energy. In that state the Ti–Ti pairs at 3.73 Å that are parallel in this order have a mean cosine of −1.00, and the Ti–Ti pairs at 5.78 Å that are parallel in this order have a mean cosine of −0.34.", "In a classical Monte Carlo (UppASD) the cooled state orders at 100 K, against 159 K in mean field. Since that state isn't the collinear order that was calculated, neither of its temperatures is given as a value. Couplings from small turns may not hold so far from the calculated order, so they suggest only that turning some spins would lower it. In one direction the order has next to no stiffness, so the Monte Carlo's figure depends much on the shape of the sample that was simulated, and isn't given as a value.", "The response is on a k-mesh of 832 points, with a smearing of 0.1 eV.", "A metal's distant couplings converge slowly. In our test on 142 metals of up to 16 atoms, by the force theorem, a k-mesh 1.5 times as fine, with the couplings faded out by 36 Å, changed the mean-field temperature by a median 1%. It changed those stiffnesses and magnon speeds that we would give as values by a median 3%, and one in ten by over 14%, and it reversed the order's stability against small turns in 9 of the metals.", "The remaining notes are on the crystal's structure and ground state.", "Another structure of this formula, one built by analogy with a form of TiNiP, in space group Pnma, lies 6 meV per atom below the crystal.", "The magnetic order is undecided, since the lowest states are too close to rank with confidence. DFT often gives a metal weak moments that the real one lacks, so this one's may not be real."]}, "run_times": {"this_property": ["r²SCAN single point (9 atoms, 175 k-points, spin-polarised, light settings): 14 s on 4 vCPUs (Intel Xeon).", "r²SCAN single point with exchange couplings (9 atoms, 832 k-points, spin-polarised): 20 min on 8 vCPUs (Intel Xeon).", "UppASD, classical Heisenberg Monte Carlo temperature scan with the model's ground state (3 spins and 1,983 couplings per cell, supercells of some thousands of spins): 3.8 min on 4 vCPUs (AMD EPYC).", "Together these used 2.9 vCPU-hours."]}}